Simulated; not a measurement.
{"formula": "LaY3V4O16", "space_group": "C222", "property": "band gap under pressure", "method": {"name": "r²SCAN, from cells of slightly less and more volume with the shape and atoms relaxed, at 0 K", "program": "dft", "known_error": "In our tests of r²SCAN on nine mostly stiff crystals without moments, the gap's dE/d ln V was on average 1.0 eV from the measured one and its dE/dP 7 meV per GPa, though a soft crystal's error per GPa can be many times that."}, "notes": ["The remaining notes are on the crystal's structure and ground state.", "In our tests on thirteen oxides of pentavalent V, the gap in r²SCAN was from 13% narrower than the measured one to 30% wider, and more often wider."], "caution": "Some of these results are doubtful; see the notes after them.", "structure": {"cell": {"a": 6.353, "b": 10.169, "c": 10.232}, "sites": [["La", "2a", 0, 0, 0], ["Y", "2c", 0.5, 0, 0.5], ["Y", "4k", 0.25, 0.25, 0.2549], ["V", "2b", 0, 0.5, 0], ["V", "2d", 0, 0, 0.5], ["V", "4k", 0.25, 0.25, 0.7403], ["O", "8l", 0.0745, 0.1621, 0.831], ["O", "8l", 0.0768, 0.3428, 0.6518], ["O", "8l", 0.1656, 0.4064, 0.0931], ["O", "8l", 0.1719, 0.0914, 0.4089]], "relaxed_in": "r²SCAN", "starting_structure": "a guess, made by putting other elements into another crystal's structure, and relaxing or resizing it with learned potentials"}, "values": {"gap_slope_with_pressure_meV_per_GPa": 7.3, "gap_slope_with_log_volume_eV": -0.95, "least_direct_gap_slope_with_log_volume_eV": null, "hydrostatic_bulk_modulus_GPa": 130}, "ground_state": {"method": "r²SCAN", "program": "dft", "energy_above_hull_meV_per_atom": 9, "band_gap_eV": 3.36, "magnetic_order": "none"}, "notes_on_the_results": {"notes": ["With 2% less and more volume (steps of 0.02 in ln V), and the shape and atoms relaxed, the pressure changes by +2.74 and −2.45 GPa, which is a bulk modulus of 130 GPa. Each 1% of volume changes a by 0.20%, b by 0.43% and c by 0.37%.", "The r²SCAN gap changes by +20 meV when squeezed and by −18 meV when stretched, so dE/d ln V is −0.95 eV and dE/dP is 7.3 meV per GPa.", "The least direct gap is given no slope, since the cell folds the bands of a smaller one.", "A slope of under 1 eV in the volume is within the method's error, so even its sign is unsure."]}, "run_times": {"this_property": ["r²SCAN relaxation in a fixed cell, 6 runs (24 atoms, 120 k-points): from 13 s (2 steps) to 66 s (6 steps) on 16 vCPUs, summing to 2.9 min.", "r²SCAN single point with band energies, 3 runs (24 atoms, 32 k-points): from 13 s (bands at 52 k-points) to 14 s (bands at 23 k-points) on 16 vCPUs (AMD EPYC), summing to 40 s.", "Together these used 57 vCPU-minutes."]}}